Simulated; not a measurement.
{"material": "amorphous Ti₀.₆Ta₀.₄O₂.₂ on Si", "family": "amorphous insulators on silicon, germanium and other cubic channels", "design": {"channel": "Si", "host": "Ti", "guest": "Ta", "share": 0.4, "nitrogen": 0}, "what": "one cell of amorphous Ti₀.₆Ta₀.₄O₂.₂", "formula": "Ta12Ti18O66", "method": "Quenched from the melt with the learned potential PET-MAD, which also gave the vibrations, and relaxed with its cell in r²SCAN (our DFT code). The gap with vibrations is from one snapshot, so its difference from the gap at rest is noisy. A gap is at Γ. It passes over one filled level for every 20 anions, and up to as many empty ones that are spread over fewer than ten atoms. The optical permittivity is from r²SCAN in VASP.", "check_against_measurements": {"summary": "This method failed its check, against internal photoemission from one group on 12 channels and photoemission from seven groups on silicon. Between channels, a change in the insulator's conduction edge over the channel's valence edge was 0.68 eV off (root mean square), where 0.5 was allowed and predicting no change gives 0.70. A change of insulator was 0.69 eV off for electrons, against 0.64, and 0.87 for holes, against 0.92. Without silica, both were about twice as far off as predicting no change. Against internal photoemission, the conduction edges of insulators other than silica lay 0.5 eV too low on silicon, on average, and 0.5 eV too high on germanium. Barriers for holes were 0.7 eV too high on average, and Al₂O₃'s and HfO₂'s on silicon 0.9 to 2.3 eV too high. Nine of the alloy channels weren't compared, SiGe among them. The channel's gap, which the barrier for electrons subtracts, is unchecked, as are the density, the permittivity and the bonds.", "properties": {}}, "caveats": ["By our own rule, a cell is partly crystallised if its cations' strongest Bragg peak is over half a perfect crystal's. Glassy ones have 0.15 to 0.4 of it, and some lie between.", "The hybrid's gaps of these glasses can miss those of real films by about 2 eV either way. Silica's is 9.9 eV against a measured 8.9 (Afanas'ev and Stesmans, 2000)."], "quench_ps": 14.1, "partly_crystallised": false, "density_g_cm3": 5.102, "optical_permittivity_zz": 4.359, "gap_ev": {"r2scan": 3.42, "hse06": 4.613, "dielectric_dependent_pbe0": 5.182, "dielectric_dependent_pbe0_with_vibrations": 5.007}, "cations": {"Ta": {"anions_around": 5.75, "median_bond_angstrom": 1.96}, "Ti": {"anions_around": 5.111, "median_bond_angstrom": 1.891}}, "largest_force_left_ev_angstrom": 0.028, "structure_from_learned_potential": {"lattice_angstrom": [[10.917, 0.0, 0.0], [0.0, 10.917, 0.0], [0.0, 0.0, 10.917]], "sites_fractional": [["O", 0.2309, 0.6598, 0.4856], ["O", 0.6393, 0.4968, 0.8377], ["Ta", 0.25, 0.518, 0.6093], ["Ta", 0.2681, 0.8175, 0.408], ["O", 0.5539, 0.0661, 0.0085], ["O", 0.36, 0.6265, 0.6911], ["O", 0.9034, 0.883, 0.0609], ["O", 0.8053, 0.3339, 0.2614], ["Ti", 0.598, 0.3241, 0.7909], ["Ta", 0.5073, 0.105, 0.666], ["O", 0.0531, 0.4614, 0.0152], ["Ti", 0.7146, 0.4684, 0.3371], ["O", 0.3776, 0.8397, 0.5522], ["Ta", 0.938, 0.5378, 0.1211], ["O", 0.133, 0.4492, 0.4841], ["O", 0.1263, 0.2723, 0.8975], ["Ti", 0.8211, 0.2527, 0.5739], ["O", 0.5695, 0.4302, 0.6445], ["O", 0.8388, 0.0873, 0.5892], ["O", 0.5437, 0.4377, 0.3253], ["Ti", 0.5248, 0.3635, 0.4906], ["O", 0.2468, 0.8379, 0.7679], ["O", 0.5606, 0.5341, 0.0939], ["Ti", 0.9011, 0.2083, 0.2924], ["Ti", 0.5379, 0.8871, 0.249], ["O", 0.5796, 0.7225, 0.6706], ["Ta", 0.0068, 0.2053, 0.8044], ["O", 0.784, 0.5719, 0.2292], ["O", 0.3426, 0.0641, 0.6481], ["O", 0.503, 0.9456, 0.7905], ["O", 0.0191, 0.4949, 0.2714], ["O", 0.9618, 0.7999, 0.815], ["Ta", 0.7645, 0.9594, 0.5001], ["Ti", 0.6608, 0.5815, 0.6413], ["Ti", 0.0821, 0.5875, 0.3943], ["O", 0.4788, 0.2887, 0.1418], ["O", 0.0744, 0.2389, 0.2587], ["Ti", 0.1845, 0.0929, 0.2073], ["O", 0.1397, 0.7331, 0.3058], ["O", 0.3426, 0.623, 0.143], ["Ti", 0.1903, 0.3039, 0.3682], ["Ti", 0.9354, 0.7004, 0.6429], ["Ta", 0.0673, 0.8453, 0.1762], ["Ti", 0.1907, 0.4385, 0.9246], ["O", 0.1776, 0.8311, 0.0251], ["O", 0.2896, 0.4199, 0.2839], ["O", 0.0954, 0.6476, 0.6962], ["O", 0.2117, 0.4332, 0.752], ["O", 0.9619, 0.6411, 0.4881], ["O", 0.0246, 0.684, 0.118], ["O", 0.3682, 0.4263, 0.5273], ["O", 0.2895, 0.1802, 0.3102], ["O", 0.6718, 0.211, 0.6936], ["O", 0.9289, 0.2556, 0.4481], ["Ti", 0.838, 0.8117, 0.9315], ["Ta", 0.6919, 0.5564, 0.9873], ["O", 0.9223, 0.8375, 0.2842], ["O", 0.8067, 0.4399, 0.0323], ["Ti", 0.3185, 0.734, 0.0272], ["O", 0.4992, 0.0438, 0.2596], ["O", 0.847, 0.8358, 0.579], ["O", 0.8347, 0.0524, 0.3561], ["O", 0.8925, 0.1367, 0.9087], ["O", 0.3227, 0.4145, 0.0193], ["O", 0.1681, 0.9391, 0.4884], ["O", 0.6654, 0.88, 0.1245], ["O", 0.7909, 0.1092, 0.1427], ["O", 0.2858, 0.1076, 0.0767], ["O", 0.6735, 0.267, 0.9352], ["O", 0.0785, 0.0787, 0.7174], ["O", 0.7265, 0.9568, 0.8998], ["O", 0.4206, 0.7973, 0.3272], ["O", 0.8194, 0.6032, 0.6997], ["O", 0.4362, 0.7523, 0.8976], ["O", 0.6843, 0.8842, 0.3499], ["Ta", 0.5576, 0.8796, 0.9544], ["Ti", 0.133, 0.7455, 0.8318], ["O", 0.1759, 0.2127, 0.5144], ["O", 0.4414, 0.8606, 0.0901], ["O", 0.6128, 0.9921, 0.5742], ["Ti", 0.8082, 0.9354, 0.22], ["O", 0.2194, 0.6246, 0.9186], ["Ti", 0.1885, 0.0704, 0.5887], ["Ta", 0.7338, 0.1167, 0.9839], ["O", 0.4649, 0.2288, 0.7903], ["Ta", 0.4189, 0.7881, 0.7076], ["O", 0.6652, 0.7402, 0.9298], ["O", 0.8489, 0.6508, 0.9906], ["O", 0.6904, 0.571, 0.48], ["O", 0.0315, 0.0251, 0.1731], ["Ta", 0.4112, 0.4549, 0.1667], ["O", 0.2198, 0.9284, 0.256], ["O", 0.9181, 0.3126, 0.7028], ["O", 0.7042, 0.3354, 0.4775], ["Ti", 0.4424, 0.1332, 0.1274], ["O", 0.4915, 0.2065, 0.5229]]}, "structure_after_r2scan": {"lattice_angstrom": [[10.901, 0.084, 0.353], [0.084, 10.945, -0.167], [0.353, -0.167, 11.168]], "sites_fractional": [["O", 0.2407, 0.6459, 0.4663], ["O", 0.6429, 0.4883, 0.8446], ["Ta", 0.2549, 0.5169, 0.5928], ["Ta", 0.2639, 0.8145, 0.4125], ["O", 0.5465, 0.0629, 0.9997], ["O", 0.3408, 0.6325, 0.6821], ["O", 0.9023, 0.8978, 0.0899], ["O", 0.8512, 0.3316, 0.2787], ["Ti", 0.601, 0.3106, 0.7928], ["Ta", 0.5256, 0.09, 0.662], ["O", 0.0273, 0.4958, 0.9897], ["Ti", 0.7435, 0.4519, 0.3648], ["O", 0.3779, 0.8241, 0.5444], ["Ta", 0.926, 0.5501, 0.132], ["O", 0.1473, 0.4401, 0.4687], ["O", 0.116, 0.2916, 0.9001], ["Ti", 0.8375, 0.2275, 0.5818], ["O", 0.5676, 0.4161, 0.6605], ["O", 0.852, 0.0571, 0.5774], ["O", 0.5893, 0.3996, 0.347], ["Ti", 0.5467, 0.3506, 0.5023], ["O", 0.2374, 0.8503, 0.7634], ["O", 0.5454, 0.5469, 0.0969], ["Ti", 0.9325, 0.1975, 0.3104], ["Ti", 0.5326, 0.8887, 0.2332], ["O", 0.566, 0.709, 0.6802], ["Ta", 0.0061, 0.2069, 0.8162], ["O", 0.796, 0.5672, 0.2596], ["O", 0.3593, 0.0496, 0.6423], ["O", 0.509, 0.9414, 0.7802], ["O", 0.0489, 0.4962, 0.2405], ["O", 0.9615, 0.8073, 0.8578], ["Ta", 0.7807, 0.9438, 0.4764], ["Ti", 0.6552, 0.5693, 0.6615], ["Ti", 0.096, 0.572, 0.3726], ["O", 0.4657, 0.3054, 0.1098], ["O", 0.1078, 0.2475, 0.2793], ["Ti", 0.1904, 0.0956, 0.213], ["O", 0.1205, 0.7441, 0.3273], ["O", 0.3137, 0.6347, 0.1247], ["Ti", 0.2296, 0.3039, 0.3716], ["Ti", 0.9216, 0.6712, 0.6021], ["Ta", 0.0493, 0.8583, 0.2075], ["Ti", 0.1672, 0.4596, 0.9043], ["O", 0.1694, 0.8528, 0.0649], ["O", 0.306, 0.4324, 0.2738], ["O", 0.0763, 0.6664, 0.6654], ["O", 0.1866, 0.449, 0.7345], ["O", 0.9523, 0.5867, 0.4612], ["O", 0.002, 0.7019, 0.1494], ["O", 0.3806, 0.4168, 0.5236], ["O", 0.3243, 0.1831, 0.2797], ["O", 0.6818, 0.1886, 0.6969], ["O", 0.9608, 0.2278, 0.4648], ["Ti", 0.8298, 0.8209, 0.9627], ["Ta", 0.6835, 0.56, 0.9896], ["O", 0.9034, 0.8775, 0.3198], ["O", 0.7928, 0.4507, 0.0488], ["Ti", 0.2984, 0.7526, 0.0214], ["O", 0.5064, 0.0457, 0.2386], ["O", 0.8491, 0.8113, 0.5555], ["O", 0.8071, 0.0785, 0.3534], ["O", 0.8956, 0.1269, 0.9177], ["O", 0.3011, 0.4322, 0.9913], ["O", 0.1721, 0.9365, 0.5094], ["O", 0.6679, 0.8813, 0.111], ["O", 0.7591, 0.1136, 0.1375], ["O", 0.2868, 0.0988, 0.0749], ["O", 0.6753, 0.266, 0.9324], ["O", 0.0938, 0.0917, 0.7219], ["O", 0.7286, 0.9516, 0.8961], ["O", 0.4083, 0.8051, 0.314], ["O", 0.8156, 0.5978, 0.7023], ["O", 0.42, 0.7658, 0.8873], ["O", 0.6709, 0.8926, 0.3345], ["Ta", 0.5511, 0.8795, 0.942], ["Ti", 0.1178, 0.7486, 0.8047], ["O", 0.2183, 0.2044, 0.5032], ["O", 0.4402, 0.8555, 0.0827], ["O", 0.6266, 0.9743, 0.5642], ["Ti", 0.7865, 0.9607, 0.2158], ["O", 0.1964, 0.6499, 0.9068], ["Ti", 0.2077, 0.0728, 0.5931], ["Ta", 0.7249, 0.1139, 0.9797], ["O", 0.471, 0.2162, 0.7902], ["Ta", 0.4092, 0.7932, 0.7017], ["O", 0.6587, 0.7373, 0.9238], ["O", 0.8267, 0.6644, 0.0256], ["O", 0.6879, 0.5552, 0.5029], ["O", 0.0219, 0.0545, 0.2032], ["Ta", 0.3872, 0.4673, 0.128], ["O", 0.203, 0.942, 0.2811], ["O", 0.9141, 0.297, 0.7136], ["O", 0.7339, 0.325, 0.5031], ["Ti", 0.4338, 0.1466, 0.1282], ["O", 0.514, 0.1936, 0.5256]]}, "run_times": ["r²SCAN and HSE06 on the channel's crystal in our DFT code (8 atoms): 26 s on 16 vCPUs (Intel Xeon).", "melt, quench and vibrations of the glass with PET-MAD, 6 runs (96 atoms): 2,387 to 5,076 s each on 4 vCPUs (AMD EPYC).", "r²SCAN relaxation of the glass in our DFT code, 6 runs (96 atoms): 138 to 1,057 s each on 16 vCPUs (AMD EPYC, Intel Xeon).", "levels of the glass in our DFT code, once with HSE06 and twice with dielectric-dependent PBE0, 6 runs (96 atoms): 223 to 655 s each on 16 vCPUs (AMD EPYC, Intel Xeon).", "melt and quench of the insulator on the channel with PET-MAD, 10 runs (216 atoms): 521 to 1,185 s each on 16 vCPUs (AMD EPYC, Intel Xeon).", "r²SCAN relaxation of the stack in our DFT code, 10 runs (216 atoms): 152 to 399 s each on 16 vCPUs (AMD EPYC, Intel Xeon)."]}